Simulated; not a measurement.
{"formula": "LuB4", "space_group": "P4/mbm", "property": "plasma frequency and Fermi velocity", "method": {"name": "r²SCAN", "program": "The DFT code and BoltzTraP2 26.3.1", "known_error": "In our tests on 28 metals, its plasma frequencies missed the measured ones by 13% in the median and were mostly too high, most of all in the magnets Fe and FeSn, at 1.7 and 2.6 times the measured."}, "notes": ["BoltzTraP2 interpolated the bands from 273 irreducible k-points. The sums over the Fermi surface are at 300 K, without spin–orbit coupling. The plasma frequency is Drude's, unscreened. All electrons are taken to have one mean free path λ, which isn't calculated. Correlations that make electrons heavier are left out."], "structure": {"cell": {"a": 7.015, "c": 3.962}, "sites": [["Lu", "4g", 0.1804, 0.6804, 0], ["B", "4e", 0, 0, 0.2023], ["B", "4h", 0.4131, 0.9131, 0.5], ["B", "8j", 0.0386, 0.1769, 0.5]], "relaxed_in": "r²SCAN", "starting_structure": "a calculated one from the Materials Project"}, "values": {"plasma_frequency_eV": 3.47, "rms_fermi_velocity_1e5_m_per_s": 7.01, "resistivity_times_mean_free_path_1e-16_ohm_m2": 30.2, "lowest_plasma_frequency_eV": 2.99, "highest_plasma_frequency_eV": 4.27, "resistivity_times_mean_free_path_along_best_axis_1e-16_ohm_m2": 20.4, "resistivity_times_mean_free_path_along_worst_axis_1e-16_ohm_m2": 39.9}, "ground_state": {"method": "r²SCAN", "program": "dft", "energy_above_hull_meV_per_atom": 0, "magnetic_order": "none"}, "notes_on_the_results": {"notes": ["The plasma frequency is 2.99 eV in the ab plane and 4.27 along c, with a root mean square of 3.47. On their own k-mesh, these sums have 0.091 states per eV and atom at the Fermi level.", "The resistivity times λ is 39.9 × 10⁻¹⁶ Ω m² in the ab plane and 20.4 along c, with a harmonic mean of 30.2."]}, "run_times": {"this_property": ["r²SCAN single point with band energies, 5 runs (20 atoms, 216 k-points): from 9 s (bands at 54 k-points) to 21 s (bands at 320 k-points) on 16 vCPUs (AMD EPYC), summing to 80 s.", "BoltzTraP2, band interpolation and Boltzmann transport, 3 runs (20 atoms, 4 bands): from 4 s (54 irreducible k-points) to 6 s (120 irreducible k-points) on 4 vCPUs (AMD EPYC), summing to 15 s.", "Together these used 22 vCPU-minutes."]}}